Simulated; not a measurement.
{"formula": "CaWO4", "space_group": "Cmc2_1", "property": "elastic stiffness", "method": {"name": "r²SCAN, from the stresses under small strains with the atoms relaxed, at 0 K", "program": "our DFT code", "known_error": "In our tests of r²SCAN on semiconductors and insulators without moments, the bulk modulus was typically 6% from the measured one (167 crystals), and the shear modulus 4%, mostly too high (57)."}, "notes": ["The values leave out spin–orbit coupling.", "These calculations were built for searches that have targets. A number that is said to meet or count for no target, or not to be judged, is one that we don't rely on.", "The remaining notes are on the crystal's structure and ground state.", "The gap in r²SCAN is typically 20 to 30% too narrow, by our tests."], "caution": "Some of these results are doubtful; see the notes after them.", "structure": {"cell": {"a": 3.822, "b": 14.762, "c": 5.465}, "sites": [["Ca", "4a", 0, 0.1806, 0], ["W", "4a", 0, 0.4105, 0.0505], ["O", "4a", 0, 0.0865, 0.5879], ["O", "4a", 0, 0.3059, 0.2566], ["O", "4a", 0, 0.3418, 0.7792], ["O", "4a", 0, 0.4785, 0.389]], "relaxed_in": "r²SCAN", "starting_structure": "a calculated one from the Alexandria database"}, "values": {"bulk_modulus_GPa": null, "shear_modulus_GPa": null, "young_modulus_GPa": null, "poisson_ratio": null, "elastically_stable": null, "elastic_constants_GPa": null, "density_g_per_cm3": 6.2}, "measured": ["Measured on CaWO4 (scheelite, I41/a): density 6.062 g/cm³.", "Measured on CaWO4 (I41/a): density 6.12 g/cm³ (293 K).", "Measured on CaWO4 (tetragonal, I41/a): density 6.12 g/cm³ (293 K, X-ray density)."], "ground_state": {"method": "r²SCAN", "program": "our DFT code", "energy_above_hull_meV_per_atom": 102, "magnetic_order": "none"}, "repeats": [{"of": "small strains", "report": ["Where the record gives no value, any figure that this repeat has for it isn't a value either.", "VASP relaxed and strained the crystal again, in r²SCAN.", "Stiffness: a strain of about 1% moves atoms by up to 0.15 Å, and that cell ends about 2 meV per atom below the relaxed crystal. So the crystal is unstable, or only a small barrier keeps it from a lower structure, and there are no reliable elastic constants. Atoms of the site W move furthest, one of them roughly along a, under the strain ε₃ = −1%, ε₆ = +1.5% (x along a and y in the plane of a and b).", "A linear fit to the stresses all the same gives, in GPa, C₁₁ = 405, C₁₂ = 46.4, C₁₃ = 103, C₂₂ = 100, C₂₃ = 50.6, C₃₃ = 201, C₄₄ = 23.6, C₅₅ = 81.9, C₆₆ = 32.2 (atoms relaxed under strains of about 1%, x along a and y in the plane of a and b). Hill's mean of those gives a bulk modulus of 104 GPa and a shear modulus of 51.6 GPa. These numbers may be far off, and count for no target.", "That fit includes the lower structure's stress, so its numbers aren't this crystal's."], "run_times": {"this_calculation": ["The learned potential PET-OMat, finite-difference Hessian to precondition DFT's relaxation, 7 runs (12 atoms): 13 to 15 s each on 4 vCPUs (Intel Xeon), summing to 1.7 min."]}}], "notes_on_the_results": {"notes": ["A strain of about 1% moves atoms by up to 0.16 Å, and that cell ends about 3 meV per atom below the relaxed crystal. So the crystal is unstable, or only a small barrier keeps it from a lower structure, and there are no reliable elastic constants. Atoms of the site W move furthest, one of them roughly along a, under the strain ε₃ = −1%, ε₆ = +1.5% (x along a and y in the plane of a and b).", "A linear fit to the stresses all the same gives, in GPa, C₁₁ = 399, C₁₂ = 46.6, C₁₃ = 105, C₂₂ = 98.3, C₂₃ = 51.3, C₃₃ = 198, C₄₄ = 23.5, C₅₅ = 82.0, C₆₆ = 30.4 (atoms relaxed under strains of about 1%, x along a and y in the plane of a and b). Hill's mean of those gives a bulk modulus of 104 GPa and a shear modulus of 50.4 GPa. These numbers may be far off, and don't count as results.", "That fit includes the lower structure's stress, so its numbers aren't this crystal's.", "The remaining notes are on the crystal's structure and ground state.", "The crystal lies 102 meV per atom above another structure of this formula, a measured one (COD 9009627) in space group I4_1/a."]}, "run_times": {"this_property": ["Our DFT code, r²SCAN relaxation in a fixed cell for the elastic constants, 6 runs (12 atoms, 144 k-points): from 14 s (7 steps) to 22 s (11 steps) on 16 vCPUs (AMD EPYC), summing to 1.8 min."]}}